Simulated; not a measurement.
{"formula": "LiPd2O4", "space_group": "Imma", "property": "relaxed structure and formation energy", "method": {"name": "r²SCAN", "program": "dft", "known_error": "On oxides and halides in our tests, it missed measured formation enthalpies by 0.07 eV per atom and volumes by 1% on average. Its competing phases and elements may have used any of our builds. Put on one zero, their energies agreed within 0.13 meV per atom in nine of ten, but about one magnetic run in fifty ended in another state."}, "notes": ["The hull is built from a list of measured and predicted phases of these elements, in the same method. Most of those were relaxed by a learned potential and then loosely by DFT, which in a few left the potential's cell as it was.", "In our tests the cohesive energies of 22 transition metals missed by 0.4 eV per atom on average, and a compound carries its elements' errors in proportion.", "A label such as Pd1 counts that element's sites, in the structure's order.", "The formation energy is relative to bcc Li, fcc Pd (ferromagnetic in r²SCAN, unlike the real metal; the moments lower that metal by about 10 meV per Pd atom) and O₂ molecules.", "Its gap is called direct or indirect in the zone of the magnetic cell, which is twice as large as the crystal's primitive cell and folds its bands.", "r²SCAN can choose the wrong magnetic order, or give one to a crystal that really has none."], "caution": "Some of these results are doubtful; see the notes after them.", "values": {"formation_energy_eV_per_atom": -0.883, "energy_above_hull_meV_per_atom": 37, "cohesive_energy_eV_per_atom": 3.9, "band_gap_eV": 0.65, "gap_is_direct": false, "least_direct_gap_eV": 0.85, "density_g_per_cm3": 5.9, "volume_Å3_per_atom": 11.41, "magnetic_order": "antiferromagnetic", "kind_of_order_is_decided_in_this_method": true, "net_moment_μB_per_formula_unit": 0.0, "dimensions_of_bonding": 3, "is_polar": false, "nearest_neighbours_Å": {"Pd–O": 2.01, "Li–O": 2.03}, "neighbours": {"Li": "4 O (2 at 2.03 and 2 at 2.05 Å) [LiO₄ tetrahedron]", "Pd1": "6 O at 2.01 Å [PdO₆ octahedron, angles 84 to 96°]", "Pd2": "6 O (4 at 2.03 and 2 at 2.29 Å)", "O1": "3 Pd (1 at 2.01 and 2 at 2.03 Å) and 1 Li at 2.05 Å", "O2": "3 Pd (2 at 2.01 and 1 at 2.29 Å) and 1 Li at 2.03 Å"}, "shortest_distances_of_other_pairs_Å": {"Pd–Pd": 2.97, "Li–Pd": 3.48, "Li–Li": 3.57}, "lowest_mixture_of_other_formulas": [{"formula": "Li4Pd5O12", "space_group": "C2/c", "share_of_atoms": 0.6, "formation_energy_eV_per_atom": -1.047, "structure_is_from": "our own calculations"}, {"formula": "LiPd3O4", "space_group": "P-43n", "share_of_atoms": 0.229, "formation_energy_eV_per_atom": -0.94, "structure_is_by_analogy": true}, {"formula": "PdO2", "space_group": "Pnnm", "share_of_atoms": 0.171, "formation_energy_eV_per_atom": -0.449, "structure_is_by_analogy": true}], "energy_above_that_mixture_meV_per_atom": 37}, "structure": {"cell": {"a": 5.935, "b": 5.987, "c": 8.995}, "sites": [["Li", "4e", 0, 0.25, 0.6398], ["Pd", "4a", 0, 0, 0], ["Pd", "4c", 0.25, 0.25, 0.25], ["O", "8h", 0, 0.0228, 0.2224], ["O", "8i", 0.2255, 0.25, 0.9954]], "relaxed_in": "r²SCAN", "before_relaxation": {"source": "a calculated one from the Alexandria database", "space_group": "Imma", "cell": {"a": 6.025, "b": 6.099, "c": 9.145}, "sites": [["Li", "4e", 0, 0.25, 0.6402], ["Pd", "4a", 0, 0, 0], ["Pd", "4c", 0.25, 0.25, 0.25], ["O", "8h", 0, 0.0241, 0.2225], ["O", "8i", 0.225, 0.25, 0.9964]]}}, "notes_on_the_results": {"notes": ["DFT reaches this structure both by itself and after a learned potential has taken the relaxation's first steps. No distortion of lower symmetry was looked for, except any that an order of spins or orbitals brings, so the crystal may be unstable against one.", "Through its 4 O, Li shares corners with 12 Pd. Through its 6 O, each Pd shares edges with 6 Pd, and corners with 6 Li.", "No other structure of this formula was found to lie lower.", "Without a U, the gap in r²SCAN of a compound with moments on an open d shell can be several times too narrow."]}, "run_times": {"relaxation_and_ground_state": ["The learned potential PET-MAD, first guess at the structure, which DFT may not use (14 atoms): 11 s on 4 vCPUs (Intel Xeon).", "r²SCAN single point, 6 runs (14 atoms): from 8 s (5×5×5 k-mesh, light settings) to 23 s (5×5×5 k-mesh, spin-polarised, light settings) on 4 vCPUs (Intel Xeon), summing to 84 s.", "r²SCAN single point, 11 runs (spin-polarised): from 4 s (14 atoms, 245 k-points) to 36 s (28 atoms, 64 k-points, light settings) on 16 vCPUs, summing to 2.9 min.", "r²SCAN relaxation, 2 runs (14 atoms, spin-polarised, 8 steps): 10 s (72 k-points) and 13 s (5×5×5 k-mesh) on 16 vCPUs (Intel Xeon).", "r²SCAN single point with band energies, 3 runs (28 atoms, 150 k-points, spin-polarised): from 14 s (bands at 27 k-points) to 73 s (bands at 25 k-points) on 16 vCPUs, summing to 1.9 min.", "Together these used 88 vCPU-minutes."]}}